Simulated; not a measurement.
{"formula": "Zr2SnSb3", "space_group": "P-4m2", "property": "Mössbauer parameters", "of": {"nucleus": "121Sb"}, "method": {"name": "r²SCAN", "program": "dft", "known_error": "In our tests its isomer shifts missed 16 measured ones by 0.5 mm/s on average, and its quadrupole couplings missed 83 measured ones of various elements, three of them Sb's, by 10% in the median."}, "notes": ["The parameters are for atoms at rest. Velocities are for the γ ray of 37.13 keV. The coupling is eQVzz, for the ground level's tabulated quadrupole moment Q of −543 mb (Stone, IAEA, INDC(NDS)-0833, 2021). A site's number counts its element's sites in the structure's order.", "The isomer shift is against InSb, from the density at the nucleus by a straight line that is fitted to the measured shifts of 16 sites. In our tests that line put InSb itself at +0.47 mm/s, and not at zero. How well it ranks similar crystals hasn't been tested.", "Spin–orbit coupling is left out, which can move the gradients at and beside Sn and Sb. In our tests it moved some heavy elements' by next to nothing, and Bi's in Bi₂Se₃ by over half."], "caution": "Some of these results are doubtful; see the notes after them.", "values": {"sites": {"Sb1": {"isomer_shift_mm_per_s": 0.51, "quadrupole_coupling_mm_per_s": 10.05, "Vzz_1e21_V_per_m2": -22.9, "asymmetry": 0, "Vzz_axis": "along c"}, "Sb2": {"isomer_shift_mm_per_s": 0.33, "quadrupole_coupling_mm_per_s": -0.28}}, "mean_isomer_shift_mm_per_s": 0.39}, "structure": {"cell": {"a": 4.072, "c": 8.767}, "sites": [["Zr", "2g", 0, 0.5, 0.2646], ["Sn", "1a", 0, 0, 0], ["Sb", "1b", 0.5, 0.5, 0], ["Sb", "2g", 0, 0.5, 0.6142]], "relaxed_in": "r²SCAN", "starting_structure": "a calculated one, made by putting other elements into a structure from the Materials Project or the Crystallography Open Database and relaxing it with the learned potential PET-OMat"}, "ground_state": {"method": "r²SCAN", "program": "dft", "energy_above_hull_meV_per_atom": 28, "magnetic_order": "none"}, "notes_on_the_results": {"notes": ["At Sb2, a coarser mesh of k-points changes the quadrupole coupling by 0.14 mm/s.", "So its gradient, in 10²¹ V/m², isn't given as a value: Vzz = +0.63 along c (towards a neighbouring Zr) and η = 0.23.", "By Löwdin's projections, Sb1's valence shell holds 1.52 s and 3.43 p electrons, of which the p orbital along the axis of Vzz holds 1.34 electrons, and the two across it 1.05 each on average; Sb2's valence shell holds 1.64 s and 3.56 p electrons, of which the p orbital along the axis of Vzz holds 1.18 electrons, and the two across it 1.19 each on average. These counts move charge from anions to cations, so they compare only between sites with like neighbours, and to about 0.03 electron. In our tests such counts followed large changes of a gradient, but not always those of about 10%. In a few test crystals an s electron was worth about −19 mm/s of shift, and a p electron +1.", "The remaining notes are on the crystal's structure and ground state.", "The crystal lies 28 meV per atom above another structure of this formula, one from our own calculations in space group Pmc2_1."]}, "run_times": {"this_property": ["r²SCAN single point with electric field gradients (6 atoms, 2,700 k-points): 14 s on 16 vCPUs (AMD EPYC).", "r²SCAN single point with electric field gradients (6 atoms, 1,210 k-points): 27 s on 4 vCPUs (AMD EPYC).", "r²SCAN single point (6 atoms, 576 k-points): 22 s on 4 vCPUs (AMD EPYC).", "Together these used 7.0 vCPU-minutes."]}}